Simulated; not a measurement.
{"formula": "PbP7", "space_group": "P2_1/c", "property": "orbital make-up of the electronic states", "method": {"name": "r²SCAN, with Löwdin's projections of the states", "program": "our DFT code", "known_error": "In our tests on 61 crystals, our DFT code and VASP agreed within 0.05 eV on a centre and 1 point on a share nine times in ten, but another choice of orbitals often changes a share by 10 to 60% of itself, and typically moves a centre by 0.1 eV, or by 0.3 for an early metal's d and 0.7 for a metal's p."}, "notes": ["Our DFT code projects the states on free atoms' orbitals, made orthogonal by Löwdin's method, and our own script averages over energy, so counts and shares are approximate.", "A shell's centre is the mean energy of the middle 80% of its filled states, over all its element's atoms, and its marks are the means around their 10% and 90% points. Its count includes its share of the bonds, so a formally empty shell has one too.", "Energies are from the valence-band top, and states are counted down to −17 eV. A shell may have gaps between its marks, so its centre is a mean and needn't be a level. Weight in a distant band can pull a mark far out, and the centre too.", "The shares of the highest filled and the lowest empty state are means over any states that are degenerate with them. Those within 0.3 eV can differ, since a flatter band nearby can outweigh that state.", "The rest of the states lies in shells that aren't named, such as most elements' outer s, or in no orbital, as between the atoms.", "These states are calculated without spin–orbit coupling, which would split Pb 6p.", "The remaining notes are on the crystal's structure and ground state.", "With spin–orbit coupling a gap in r²SCAN is usually too narrow, so it needn't be nearer the real one than the gap without."], "caution": "The crystal's structure or ground state is in some doubt; see the notes after the results.", "values": {"filled_shells": {"Pb 6s": {"electrons_per_atom": 1.9, "centre_eV": -7.73, "lower_mark_eV": -10.0, "upper_mark_eV": -2.9}, "Pb 6p": {"electrons_per_atom": 1.8, "centre_eV": -3.14, "lower_mark_eV": -9.5, "upper_mark_eV": -1.1}, "P 3p": {"electrons_per_atom": 3.3, "centre_eV": -4.24, "lower_mark_eV": -10.4, "upper_mark_eV": -1.2}}, "shares_within_0.3_eV_of_the_valence_band_top_percent": {"P 3p": 75, "Pb 6p": 7, "Pb 6s": 7, "the rest": 11}, "shares_within_0.3_eV_of_the_conduction_band_bottom_percent": {"P 3p": 56, "Pb 6p": 20, "the rest": 24}, "shares_of_the_highest_filled_state_percent": {"P 3p": 71, "Pb 6s": 8, "Pb 6p": 8, "the rest": 12}, "shares_of_the_lowest_empty_state_percent": {"P 3p": 43, "Pb 6p": 28, "the rest": 28}}, "structure": {"cell": {"a": 9.772, "b": 6.874, "c": 12.757, "beta": 122.73}, "sites": [["Pb", "4e", 0.1979, 0.0182, 0.4368], ["P", "4e", 0.0397, 0.098, 0.8213], ["P", "4e", 0.0507, 0.0857, 0.0868], ["P", "4e", 0.2648, 0.571, 0.4032], ["P", "4e", 0.2954, 0.5499, 0.6882], ["P", "4e", 0.3616, 0.0694, 0.8002], ["P", "4e", 0.4004, 0.0845, 0.0878], ["P", "4e", 0.4134, 0.1215, 0.361]], "relaxed_in": "r²SCAN", "starting_structure": "a calculated one from the Materials Project"}, "ground_state": {"method": "r²SCAN", "program": "our DFT code", "energy_above_hull_meV_per_atom": 0, "magnetic_order": "none"}, "notes_on_the_results": {"notes": ["The remaining notes are on the crystal's structure and ground state.", "Another structure of this formula, one built by analogy in space group P1, is large and not calculated here, and lies about 8 meV per atom below the crystal by learned potentials' estimate. That is too little for an estimate to count, so the energy above the hull may be too low. The estimate rests on a structure that a learned potential relaxed, and DFT didn't.", "Spin–orbit coupling narrows the gap in r²SCAN little, if at all. In our tests on such compounds of Pb, Bi or Po, that gap was typically 20 to 30% narrower than HSE06's, which may itself be too wide."]}, "run_times": {"this_property": ["Our DFT code, r²SCAN single point with density of states (32 atoms, 36 k-points, 288-point k-mesh for the density of states): 84 s on 16 vCPUs (AMD EPYC)."]}}